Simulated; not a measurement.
{"formula": "SrCaIn2Br6", "space_group": "R3", "property": "electric field gradients and quadrupole couplings", "method": {"name": "r²SCAN+rVV10", "program": "dft", "known_error": "In our tests on 74 crystals, 83 quadrupole couplings of various elements lay typically 10% from the measured ones, and within 25% four times in five, though small ones can be far off."}, "notes": ["The gradients are for atoms at rest. Vzz is the tensor's principal value of largest size. A coupling is the size of eQVzz/h, for the isotope's tabulated quadrupole moment Q (Stone, IAEA, INDC(NDS)-0833, 2021). A site's number counts its element's sites in the structure's order.", "Spin–orbit coupling is left out, which can move the gradients at and beside In. In our tests it moved some heavy elements' by next to nothing, and Bi's in Bi₂Se₃ by over half.", "The remaining notes are on the crystal's structure and ground state.", "The gap of a halide in r²SCAN+rVV10 is typically 25 to 35% too narrow, by our tests."], "caution": "Some of these results are doubtful; see the notes after them.", "structure": {"cell": {"a": 8.011, "c": 19.342}, "sites": [["Sr", "3a", 0, 0, 0], ["Ca", "3a", 0, 0, 0.498], ["In", "3a", 0, 0, 0.28], ["In", "3a", 0, 0, 0.7812], ["Br", "9b", 0.0743, 0.3427, 0.5694], ["Br", "9b", 0.0798, 0.7153, 0.0708]], "relaxed_in": "r²SCAN+rVV10", "starting_structure": "a calculated one from the Alexandria database"}, "values": {"sites": {"Sr": {"Vzz_1e21_V_per_m2": 1.89, "asymmetry": 0.0, "isotope": "87Sr", "quadrupole_coupling_size_MHz": 13.9, "highest_NQR_line_MHz": 2.32}, "Ca": {"Vzz_1e21_V_per_m2": 0.51, "asymmetry": 0.0, "isotope": "43Ca", "quadrupole_coupling_size_MHz": 0.5, "highest_NQR_line_MHz": 0.107}, "In1": {"Vzz_1e21_V_per_m2": 0.075, "asymmetry": 0.0, "isotope": "115In", "quadrupole_coupling_size_MHz": 1.41, "highest_NQR_line_MHz": 0.234}, "In2": {"Vzz_1e21_V_per_m2": 1.02, "asymmetry": 0.0, "isotope": "115In", "quadrupole_coupling_size_MHz": 19.0, "highest_NQR_line_MHz": 3.17}, "Br1": {"Vzz_1e21_V_per_m2": 5.1, "asymmetry": 1.0, "isotope": "79Br", "quadrupole_coupling_size_MHz": 38.1, "highest_NQR_line_MHz": 22.0}, "Br2": {"Vzz_1e21_V_per_m2": -4.71, "asymmetry": 0.7, "Vzz_axis": "at 71° to its shortest bond (to Ca)", "isotope": "79Br", "quadrupole_coupling_size_MHz": 35.2, "highest_NQR_line_MHz": 19.0}}}, "ground_state": {"method": "r²SCAN+rVV10", "program": "dft", "energy_above_hull_meV_per_atom": 55, "magnetic_order": "none"}, "notes_on_the_results": {"notes": ["By Löwdin's projections, Br1's p orbital along the axis of Vzz holds 1.80 electrons, and the two across it 1.83 each on average; Br2's p orbital along the axis of Vzz holds 1.84 electrons, and the two across it 1.80 each on average. These counts move charge from anions to cations, so they compare only between sites with like neighbours, and to about 0.03 electron. In our tests an imbalance of under 0.2 electron followed the gradient poorly.", "Where the asymmetry is near 1, Vzz's sign and axis say little."]}, "run_times": {"this_property": ["r²SCAN+rVV10 single point with electric field gradients (10 atoms, 5×5×5 k-mesh): 51 s on 4 vCPUs (Intel Xeon).", "r²SCAN+rVV10 single point (10 atoms, 5×5×5 k-mesh): 56 s on 4 vCPUs (Intel Xeon).", "Together these used 7.1 vCPU-minutes."]}}